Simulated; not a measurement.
{"material": "AlN with B on 16.7% of the cation sites, with the dopants in quasi-random arrangement 4, stress-free", "wanted": "its permittivity, stiffness and piezoelectric constants", "series": ["AlN with 8 B on cation sites, in a cell of 48 formula units, stress-free: the dopants' arrangement changes", "AlN with 8 X on cation sites, in a cell of 48 formula units, with the dopants in quasi-random arrangement 4, stress-free: the element X changes", "AlN with n B on cation sites, in a cell of 48 formula units, with the dopants in quasi-random arrangement 4, stress-free: the number n changes"], "method": "Plane-wave PAW DFT in our DFT code, at 0 K, in a neutral periodic cell of 48 formula units, Al40B8N48, with a smooth cutoff centred at 570 eV (510 in HSE06). Structures were searched with the learned potential PET-MAD, and relaxed on the forces of r²SCAN+rVV10. The cations are in one fixed quasi-random arrangement. The cell's a and c are relaxed, and it keeps its hexagonal shape. Values in r²SCAN, PBEsol, LDA and HSE06 are each relaxed again in that functional, on its own lattice. Gaps are between the last filled and the first empty level on four k-points that include Γ, after a search for lower electronic states. Optical permittivities and Born charges are by perturbation theory, on k-points that our DFT code refines. The ions' harmonic response, the stiffness and the Berry phases are by finite differences on the k-point (¼, ¼, ¼), and in HSE06 on those four points.", "definitions": "Permittivities are relative and at fixed strain, stiffnesses are at fixed field, and piezoelectric constants are the proper ones. All are those of one domain, with no part from moving walls, hopping defects or a change of phase. Axis 3 is c, from a cation to the anion that it bonds along c, and the tensors are averaged about it. d33f = e33/C33 and e31f = e31 − e33·C13/C33 are a clamped film's, kt² = e33²/(e33² + ε₀·ε33·C33), and the sound speed is the longitudinal one at open circuit. The effective polar frequency is that at which one vibration with all the Born charges' strength would give the ions' part of the permittivity. The shifts are means along axis 3, for a field or a strain along it, and linearity is tested only there. Coordinations are Hoppe's effective ones.", "known_errors": ["Mean errors of r²SCAN+rVV10 against measurements at room temperature, with marks that were set beforehand: undoped wurtzites' stiffness, 5% on 15 values (mark 10%); undoped wurtzites' piezoelectric constants, 17% on 6 values (mark 20%); undoped wurtzites' static permittivity, 8% on 5 values (mark 15%); AlScN's stiffness, 5% on 14 values (mark 10%) and 8% on 6 changes with doping (mark 50%); AlScN's piezoelectric constants e, 10% on 11 values (mark 20%) and 22% on 2 changes with doping (mark 50%); AlScN's piezoelectric constants d, 13% on 7 values (mark 30%); d33 in wurtzite alloys other than AlScN, 57% on 4 values (mark 30%), which misses; their gain in d33, 37% on 6 changes with doping (mark 50%); AlN alloys' coupling, 36% on 7 values (mark 30%) and 65% on 2 changes with doping (mark 50%), which misses; AlN alloys' sound speed, 6% on 5 values (mark 7%) and 20% on 3 changes with doping (mark 50%); AlN alloys' static permittivity, 19% on 8 values (mark 20%); wurtzites' optical permittivity, 12% on 11 values (mark 10%) and 37% on 5 changes with doping (mark 50%), which misses.", "For AlN and its alloys alone, the sizes were off by these amounts: static permittivity −35 to +15% (9 values); constants e −13 to +24% (14 values); constants d −22 to +28% (9 values); coupling −4 to +94% (7 values); stiffness −16 to +14% (19 values); optical permittivity −6 to −3% (3 values).", "Most alloys' measured values are films' or resonators', and laboratories differ by up to about half, so that error may not all be the method's. Strained films, GaN's piezoelectric constants and hosts other than AlN, GaN and ZnO weren't checked against measurements.", "Against denser k-meshes, in three alloys, the semilocal permittivities, stiffnesses and e33 moved by 0.2% at most, and the shears' e by under 2%.", "In 8 polar cells VASP, along our DFT code's patterns of shifts, differed on average by 12.6% in the ions' part of ε33, 1.2% in e33 and 0.3% in C33.", "In 12 nitride alloys, the standard deviation between two or three quasi-random arrangements was 0 to 8% in e33, 1 to 12% in d33f and 0 to 5% in ε33."], "phases": {"wurtzite": {"static_permittivity_33": {"r²SCAN+rVV10": 10.01, "r²SCAN": 10.06, "PBEsol": 10.49, "LDA": 10.17, "HSE06": 9.82}, "static_permittivity_11": {"r²SCAN+rVV10": 8.71, "r²SCAN": 8.78, "PBEsol": 9.0, "LDA": 8.73, "HSE06": 8.48}, "optical_permittivity_33": {"r²SCAN+rVV10": 4.51, "r²SCAN": 4.5, "PBEsol": 4.9, "LDA": 4.8, "HSE06": 4.43}, "optical_permittivity_11": {"r²SCAN+rVV10": 4.33, "r²SCAN": 4.32, "PBEsol": 4.69, "LDA": 4.59, "HSE06": 4.26}, "e33_C_per_m2": {"r²SCAN+rVV10": 1.27, "r²SCAN": 1.21, "PBEsol": 1.43, "LDA": 1.51, "HSE06": 1.35}, "e31_C_per_m2": {"r²SCAN+rVV10": -0.48, "r²SCAN": -0.46, "PBEsol": -0.57, "LDA": -0.6, "HSE06": -0.52}, "e15_C_per_m2": {"r²SCAN+rVV10": -0.13, "r²SCAN": -0.11, "PBEsol": -0.22, "LDA": -0.25, "HSE06": -0.18}, "d33_pm_per_V": {"r²SCAN+rVV10": 4.1, "r²SCAN": 3.9, "PBEsol": 5.0, "LDA": 5.1, "HSE06": 4.4}, "d31_pm_per_V": {"r²SCAN+rVV10": -1.7, "r²SCAN": -1.6, "PBEsol": -2.1, "LDA": -2.1, "HSE06": -1.8}, "d15_pm_per_V": {"r²SCAN+rVV10": -1.0, "r²SCAN": -0.8, "PBEsol": -1.8, "LDA": -2.0, "HSE06": -1.3}, "d33f_pm_per_V": {"r²SCAN+rVV10": 3.11, "r²SCAN": 2.99, "PBEsol": 3.74, "LDA": 3.75, "HSE06": 3.31}, "e31f_C_per_m2": {"r²SCAN+rVV10": -0.86, "r²SCAN": -0.81, "PBEsol": -1.01, "LDA": -1.07, "HSE06": -0.92}, "thickness_coupling_kt2_percent": {"r²SCAN+rVV10": 4.3, "r²SCAN": 3.9, "PBEsol": 5.5, "LDA": 5.9, "HSE06": 4.9}, "C33_GPa": {"r²SCAN+rVV10": 408, "r²SCAN": 406, "PBEsol": 383, "LDA": 402, "HSE06": 409}, "C11_GPa": {"r²SCAN+rVV10": 433, "r²SCAN": 431, "PBEsol": 407, "LDA": 427, "HSE06": 435}, "C12_GPa": {"r²SCAN+rVV10": 148, "r²SCAN": 145, "PBEsol": 145, "LDA": 152, "HSE06": 150}, "C13_GPa": {"r²SCAN+rVV10": 119, "r²SCAN": 117, "PBEsol": 118, "LDA": 124, "HSE06": 122}, "C44_GPa": {"r²SCAN+rVV10": 132, "r²SCAN": 132, "PBEsol": 122, "LDA": 127, "HSE06": 133}, "sound_speed_along_c_km_per_s": {"r²SCAN+rVV10": 11.32, "r²SCAN": 11.29, "PBEsol": 11.06, "LDA": 11.22, "HSE06": 11.36}, "gap_eV": {"r²SCAN+rVV10": 5.07, "r²SCAN": 5.08, "PBEsol": 4.3, "LDA": 4.59, "HSE06": 5.84}, "lattice_constants_A": {"r²SCAN+rVV10": [3.019, 4.842], "r²SCAN": [3.022, 4.848], "PBEsol": [3.025, 4.848], "LDA": [3.002, 4.811], "HSE06": [3.017, 4.834]}, "what_explains_them_in_r²SCAN+rVV10": {"c_over_a": 1.604, "mean_u": 0.3812, "least_and_most_buckling_of_a_column_A": [0.48, 0.7], "volume_per_cation_site_A3": 19.11, "density_g_per_cm3": 3.328, "by_element": {"Al": {"coordination": 4.0, "bond_A": 1.875, "bader_charge_e": 2.5, "born_charge_11_33_e": [2.54, 2.71], "shift_against_N_pm_per_MV_per_cm": 0.21, "shift_against_N_pm_per_percent_of_strain": 0.98}, "B": {"coordination": 3.9, "bond_A": 1.656, "bader_charge_e": 2.18, "born_charge_11_33_e": [2.29, 2.32], "shift_against_N_pm_per_MV_per_cm": 0.22, "shift_against_N_pm_per_percent_of_strain": -0.38}, "N": {"coordination": 3.7, "bond_A": 1.816, "bader_charge_e": -2.45, "born_charge_11_33_e": [-2.5, -2.65]}}, "largest_shear_stress_that_the_held_shape_leaves_GPa": 0.8, "effective_polar_frequency_11_33_per_cm": [655, 618], "ions'_part_of_the_permittivity_33": {"linear": 5.5, "between fields of ±1 MV/cm": 5.5}, "with_the_ions_clamped": {"e33_C_per_m2": -0.48, "C33_GPa": 518}, "ions'_part_of_e33_C_per_m2": {"linear": 1.75, "between strains of ±0.5%": 1.75}}}}, "changes": {"from": "AlN with B on 16.7% of the cation sites, stress-free", "the wurtzite phase's static permittivity along c": {"r²SCAN+rVV10": -0.04, "r²SCAN": -0.06, "PBEsol": -0.01, "LDA": 0.0, "HSE06": -0.02, "methods_agree_on_the_sign": "too close to tell"}, "the wurtzite phase's e33, in C/m²": {"r²SCAN+rVV10": 0.09, "r²SCAN": 0.1, "PBEsol": 0.06, "LDA": 0.06, "HSE06": 0.06, "methods_agree_on_the_sign": "yes"}, "the wurtzite phase's d33 with its plane clamped, in pm/V": {"r²SCAN+rVV10": 0.19, "r²SCAN": 0.23, "PBEsol": 0.13, "LDA": 0.11, "HSE06": 0.14, "methods_agree_on_the_sign": "yes"}, "the wurtzite phase's thickness coupling kt², in %": {"r²SCAN+rVV10": 0.6, "r²SCAN": 0.6, "PBEsol": 0.4, "LDA": 0.4, "HSE06": 0.4, "methods_agree_on_the_sign": "yes"}, "the wurtzite phase's C33, in GPa": {"r²SCAN+rVV10": 4, "r²SCAN": 5, "PBEsol": 3, "LDA": 3, "HSE06": 2, "methods_agree_on_the_sign": "yes"}}, "r²SCAN+rVV10_structure_of_the_wurtzite_phase": {"cell_A": [[9.056, 0.0, 0.0], [0.0, 10.457, 0.0], [0.0, 0.0, 9.684]], "fractional_positions": {"Al": "0.0041 0.0034 0.9998; 0.1784 0.2484 0.0010; 0.9982 0.1658 0.2549; 0.1689 0.4101 0.2506; 0.0020 0.0039 0.5011; 0.0016 0.1695 0.7444; 0.1719 0.4155 0.7495; 0.0059 0.5001 0.0008; 0.1756 0.7477 0.0007; 0.9948 0.6644 0.2509; 0.1740 0.9146 0.2440; 0.0004 0.4933 0.5017; 0.1693 0.7486 0.5014; 0.9986 0.6684 0.7509; 0.1734 0.9192 0.7561; 0.3401 0.1612 0.2435; 0.5033 0.4151 0.2376; 0.3344 0.0058 0.4943; 0.4958 0.2465 0.4936; 0.3364 0.1657 0.7531; 0.4969 0.4133 0.7597; 0.5002 0.7524 0.0100; 0.3417 0.6658 0.2445; 0.3348 0.4932 0.4989; 0.5021 0.7572 0.4854; 0.3385 0.6629 0.7543; 0.4985 0.9194 0.7454; 0.6517 0.0079 0.0064; 0.8238 0.2489 0.0050; 0.8234 0.4172 0.2502; 0.8308 0.2447 0.4945; 0.6602 0.1668 0.7467; 0.8298 0.4160 0.7513; 0.6584 0.5037 0.0042; 0.8271 0.7535 0.0047; 0.8200 0.9212 0.2539; 0.6625 0.5020 0.4943; 0.8292 0.7551 0.4945; 0.6641 0.6687 0.7476; 0.8272 0.9207 0.7425", "B": "0.1688 0.2496 0.5000; 0.3472 0.9971 0.0076; 0.5018 0.2398 0.0100; 0.3342 0.4903 0.0076; 0.5104 0.9269 0.2541; 0.6594 0.1581 0.2518; 0.6633 0.0046 0.4887; 0.6671 0.6757 0.2563", "N": "0.9971 0.9968 0.1932; 0.1677 0.2434 0.1889; 0.0182 0.1762 0.4491; 0.1675 0.3974 0.4465; 0.0025 0.9987 0.6947; 0.1704 0.2495 0.6753; 0.0013 0.1732 0.9396; 0.1877 0.4216 0.9463; 0.9984 0.4940 0.1935; 0.1671 0.7459 0.1911; 0.9995 0.6651 0.4437; 0.1682 0.9158 0.4376; 0.0004 0.4986 0.6958; 0.1704 0.7504 0.6972; 0.9993 0.6723 0.9449; 0.1917 0.9276 0.9533; 0.3570 0.9878 0.1825; 0.5182 0.2395 0.1814; 0.3146 0.1756 0.4397; 0.5003 0.4127 0.4304; 0.3340 0.0021 0.6851; 0.4978 0.2515 0.6856; 0.3535 0.1555 0.9568; 0.4837 0.4034 0.9591; 0.3329 0.4962 0.1731; 0.5203 0.7641 0.2056; 0.3344 0.6624 0.4367; 0.5138 0.9320 0.4233; 0.3367 0.4991 0.6892; 0.4993 0.7531 0.6824; 0.3411 0.6446 0.9520; 0.4828 0.9224 0.9433; 0.6489 0.0103 0.1995; 0.8101 0.2367 0.2015; 0.6616 0.1504 0.4248; 0.8295 0.4143 0.4416; 0.6611 0.0037 0.6643; 0.8291 0.2483 0.6888; 0.6448 0.1770 0.9429; 0.8302 0.4180 0.9463; 0.6633 0.5248 0.1969; 0.8145 0.7467 0.2009; 0.6670 0.6693 0.4214; 0.8157 0.9322 0.4470; 0.6621 0.5004 0.6906; 0.8314 0.7515 0.6872; 0.6627 0.6700 0.9383; 0.8248 0.9248 0.9407"}}, "run_times": ["one phase's search with PET-MAD, and its r²SCAN+rVV10 relaxations in our DFT code, 2 runs (96 atoms): 140 to 196 s each on 8 vCPUs (AMD EPYC).", "r²SCAN+rVV10 relaxations and responses to fields and strains, for 1 phase, in our DFT code (96 atoms): 533 s on 16 vCPUs (AMD EPYC).", "the phases relaxed again in r²SCAN, in our DFT code, with steps from PET-MAD (96 atoms): 54 s on 8 vCPUs (AMD EPYC).", "r²SCAN relaxations and responses to fields and strains, for 1 phase, in our DFT code (96 atoms): 370 s on 16 vCPUs (AMD EPYC).", "the phases relaxed again in PBEsol, in our DFT code, with steps from PET-MAD (96 atoms): 47 s on 8 vCPUs (AMD EPYC).", "PBEsol relaxations and responses to fields and strains, for 1 phase, in our DFT code (96 atoms): 339 s on 16 vCPUs (AMD EPYC).", "the phases relaxed again in LDA, in our DFT code, with steps from PET-MAD (96 atoms): 34 s on 8 vCPUs (AMD EPYC).", "LDA relaxations and responses to fields and strains, for 1 phase, in our DFT code (96 atoms): 275 s on 16 vCPUs (AMD EPYC).", "HSE06 relaxations and responses to fields and strains, for 1 phase, in our DFT code (96 atoms): 105 s on one H200."]}